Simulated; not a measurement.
{"formula": "SrNH", "space_group": "Pnma", "property": "electronic permittivity and Born charges", "method": {"name": "HSE06 perturbation theory, with the ions held, on the structure from r²SCAN", "program": "dft", "known_error": "In our tests of HSE06 on 19 crystals without moments, the electronic permittivity was typically 2% from the measured one, and at worst 35% too low, but no tested crystal was molecular or hydrogen-bonded."}, "notes": ["The indices and the reflectance, at normal incidence, hold well below the gap and above the vibrations, and the polarisability is by Clausius and Mossotti's relation. A single permittivity is a mean over directions, and the single index and the reflectance follow from the mean electronic permittivity. The principal indices are listed lowest first, and the birefringence is their spread.", "Tensors have x along a and y in the plane of a and b, and a Born tensor is that of the atom at its site's listed position, with a row for each direction of the field.", "The structure's stability wasn't tested in HSE06.", "The remaining notes are on the crystal's structure and ground state.", "The gap in r²SCAN is typically 20 to 30% too narrow, by our tests."], "caution": "The crystal's structure or ground state is in some doubt; see the notes after the results.", "values": {"electronic_permittivity": 4.07, "refractive_index": 2.02, "principal_refractive_indices": [1.963, 2.028, 2.058], "birefringence": 0.095, "reflectance_below_the_gap": 0.114, "electronic_polarisability_Å3_per_formula_unit": 5.02, "electronic_permittivity_tensor": [[3.85, 0, 0], [0, 4.23, 0], [0, 0, 4.11]], "born_charges_e": [{"site": "Sr", "mean": 2.34, "tensor": [[2.29, 0, 0.06], [0, 2.29, 0], [0.01, 0, 2.43]]}, {"site": "N", "mean": -2.34, "tensor": [[-2.1, 0, 0.27], [0, -2.59, 0], [0.23, 0, -2.34]]}, {"site": "H", "mean": 0.01, "tensor": [[-0.2, 0, -0.31], [0, 0.3, 0], [-0.36, 0, -0.09]]}]}, "structure": {"cell": {"a": 7.535, "b": 3.945, "c": 5.6}, "sites": [["Sr", "4c", 0.1472, 0.25, 0.1918], ["N", "4c", 0.1156, 0.25, 0.7371], ["H", "4c", 0.018, 0.25, 0.6084]], "relaxed_in": "r²SCAN", "starting_structure": "a calculated one from the Materials Project"}, "ground_state": {"method": "r²SCAN", "program": "dft", "energy_above_hull_meV_per_atom": 0, "magnetic_order": "none"}, "notes_on_the_results": {"notes": ["The remaining notes are on the crystal's structure and ground state.", "Learned potentials relaxed some other structures of this formula and put them higher, and DFT didn't calculate them, so one may still be lower."]}, "run_times": {"this_property": ["HSE06 single point (12 atoms, 36 k-points): 6 s on 16 vCPUs (AMD EPYC).", "HSE06 DFPT permittivity and Born charges with their ground state (12 atoms, 36 k-points, further k-points of its own for the field's response): 42 s on 16 vCPUs (AMD EPYC).", "Together these used 13 vCPU-minutes."]}}